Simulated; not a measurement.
{"formula": "BaSr2CaAg", "space_group": "P4/mmm", "property": "magnetic ground state among collinear orders", "method": {"name": "r²SCAN", "program": "dft", "known_error": "On metals with no moment on V to Ni or in an f shell in our tests, it told rightly whether a magnet has a net moment or is an antiferromagnet in 4 of 7, gave moments to 7 of 18 that have no magnetic order, and made weak magnets' moments several times too large. Its competing phases and elements may have used any of our builds. Put on one zero, their energies agreed within 0.13 meV per atom in nine of ten, but about one magnetic run in fifty ended in another state."}, "notes": ["The moments are spins alone, and a site's is that within a sphere whose radius is about 0.4 of its atom's shortest bond.", "The polarisation is averaged over about 0.1 eV, and is negative since it favours the spin of the negative moments."], "caution": "Some of these results are doubtful; see the notes after them.", "structure": {"cell": {"a": 6.3, "c": 6.074}, "sites": [["Ba", "1a", 0, 0, 0], ["Sr", "2e", 0, 0.5, 0.5], ["Ca", "1c", 0.5, 0.5, 0], ["Ag", "1d", 0.5, 0.5, 0.5]], "relaxed_in": "r²SCAN", "starting_structure": "a calculated one from the Alexandria database"}, "values": {"magnetic_order": "ferromagnetic", "kind_of_order_is_decided_in_this_method": true, "net_moment_μB_per_formula_unit": 0.04, "magnetisation_T": 0.002, "site_moments_μB": {"Ba": 0.1}, "spin_polarisation_at_fermi_level_percent": -4, "list_of_orders": [{"order": "parallel spins", "energy_meV_per_magnetic_atom": 0}, {"order": "no moments", "energy_meV_per_magnetic_atom": 19.0}]}, "ground_state": {"method": "r²SCAN", "program": "dft", "energy_above_hull_meV_per_atom": 45}, "notes_on_the_results": {"notes": ["By their coarse meshes of k-points, the list's energies can be several meV off.", "DFT often gives a metal weak moments that the real one lacks, so this one's may not be real.", "This is the lowest state found from six collinear starts. The list's distances and energies, per Ba, are from rougher runs with fewer k-points, on the structure relaxed from parallel spins. With the two compared states relaxed and with the full k-points, the best other state lies 28 meV per Ba higher."]}}